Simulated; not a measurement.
{"formula": "CuIn3P2S2", "space_group": "P-4m2", "property": "refractive index and optical absorption", "method": {"name": "r²SCAN by independent particles, moved to HSE06's gap, without excitons, local fields, phonons or spin–orbit coupling", "program": "dft", "known_error": "In our tests on 54 crystals with direct gaps over 1.2 eV, it missed the refractive index measured below the gap by 3% on average, while Abbe numbers were about a quarter too high, and absorption near the edge was often only half the measured."}, "notes": ["The onsets share the error of HSE06's gap. In our tests on 80 compounds of Cu or Ag, HSE06 missed the measured gap by 0.35 eV on average, and was usually too narrow.", "The remaining notes are on the crystal's structure and ground state.", "r²SCAN puts Cu's and Ag's filled d levels too high, so such a compound's gap is typically 0.6 to 1.1 eV too narrow, and can close."], "caution": "Some of these results are doubtful; see the notes after them.", "values": {"refractive_index_at_long_wavelengths": 2.88, "electronic_permittivity": 8.29, "refractive_index_at_589_nm": 3.11, "refractive_index_at_589_nm_by_polarisation": {"across c": 3.12, "along c": 3.11}, "birefringence_at_long_wavelengths": 0.08, "birefringence_at_589_nm": 0.014, "abbe_number": null, "onset_of_direct_absorption_at_1_per_μm_eV": 1.06, "onset_above_band_gap_eV": 0.04, "onset_of_direct_absorption_at_10_per_μm_eV": 2.24, "direct_absorption_at_589_nm_per_μm": 5.9, "efficiency_of_an_ideal_solar_cell_0.5_μm_thick_by_direct_absorption_percent": 30.2}, "structure": {"cell": {"a": 4.083, "c": 11.26}, "sites": [["Cu", "1a", 0, 0, 0], ["In", "1d", 0, 0, 0.5], ["In", "2f", 0.5, 0.5, 0.2326], ["P", "2g", 0, 0.5, 0.3659], ["S", "2g", 0, 0.5, 0.898]], "relaxed_in": "r²SCAN", "starting_structure": "a calculated one, made by putting other elements into a structure from the Materials Project or the Crystallography Open Database and relaxing it with the learned potential PET-OMat"}, "ground_state": {"method": "r²SCAN", "program": "dft", "energy_above_hull_meV_per_atom": 15, "magnetic_order": "none"}, "notes_on_the_results": {"notes": ["Every transition is moved up by 0.73 eV, which makes the least direct gap 1.02 eV, as in HSE06. That is also its band gap.", "The transition across r²SCAN's least direct gap, at Γ, is allowed: its Kane energy 2|p|²/m is 1.5 eV, as a mean over polarisations (0.00 across c and 4.5 along c). Another strong transition lies only 0.05 eV higher, and isn't counted.", "The polarisations' onsets lie close together: their spread, from where one reaches 1 per μm to where all do, is 0.06 eV.", "Up to 8 eV, the mean ε₂, smoothed, has a peak of 14 at 6.0 eV.", "Light of 589 nm lies above the direct gap, so the index there is the real part of a complex one, which we haven't tested and which can change fast with the wavelength. The mean index doesn't rise from 656 nm to 486, where it is 3.02 and 3.01, so it has no Abbe number.", "Sunlight (AM1.5G) offers 47.0 mA/cm² above the band gap of 1.02 eV, of which a film 500 nm thick on a mirror, with no reflection at its front, absorbs 45.0. With only the radiative loss of a perfect absorber with that gap, a film's efficiency would be 30.2%. That is as uncertain as the absorption near the edge.", "The shift exceeds the gap that it corrects, so the strength of the absorption near the edge is uncertain."]}, "run_times": {"this_property": ["HSE06 single point with band energies (8 atoms, 147 k-points, bands at 1 k-point): 36 s on 16 vCPUs (AMD EPYC).", "r²SCAN single point with independent-particle optics, 2 runs (8 atoms, 196 k-points): 16 s (1 k-point for the optics, 11 empty bands) and 1.8 min (36 empty bands) on 4 vCPUs (AMD EPYC).", "Together these used 18 vCPU-minutes."]}}